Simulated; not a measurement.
{"formula": "Mg2Al", "space_group": "C2/m", "property": "plasma frequency and Fermi velocity", "method": {"name": "r²SCAN", "program": "The DFT code and BoltzTraP2 26.3.1", "known_error": "In our tests on 28 metals, its plasma frequencies missed the measured ones by 13% in the median and were mostly too high, most of all in the magnets Fe and FeSn, at 1.7 and 2.6 times the measured."}, "notes": ["BoltzTraP2 interpolated the bands from 10537 irreducible k-points. The sums over the Fermi surface are at 300 K, without spin–orbit coupling. The plasma frequency is Drude's, unscreened. All electrons are taken to have one mean free path λ, which isn't calculated. Correlations that make electrons heavier are left out."], "structure": {"cell": {"a": 10.221, "b": 3.076, "c": 8.55, "beta": 115.07}, "sites": [["Mg", "4i", 0.0045, 0, 0.2281], ["Mg", "4i", 0.3346, 0, 0.4079], ["Al", "4i", 0.3214, 0, 0.9193]], "relaxed_in": "r²SCAN", "starting_structure": "a calculated one from the Alexandria database"}, "values": {"plasma_frequency_eV": 7.84, "rms_fermi_velocity_1e5_m_per_s": 11.1, "resistivity_times_mean_free_path_1e-16_ohm_m2": 9.44, "lowest_plasma_frequency_eV": 7.49, "highest_plasma_frequency_eV": 8.15, "resistivity_times_mean_free_path_along_best_axis_1e-16_ohm_m2": 8.81, "resistivity_times_mean_free_path_along_worst_axis_1e-16_ohm_m2": 10.5}, "ground_state": {"method": "r²SCAN", "program": "dft", "energy_above_hull_meV_per_atom": 53, "magnetic_order": "none"}, "notes_on_the_results": {"notes": ["The plasma frequency is 8.15 eV along b, 7.85 at 5° from c and 7.49 at 5° from the normal to the bc plane, with a root mean square of 7.84. On their own k-mesh, these sums have 0.38 states per eV and atom at the Fermi level.", "The resistivity times λ is 8.81 × 10⁻¹⁶ Ω m² along b, 9.18 at 16° from c and 10.5 at 16° from the normal to the bc plane, with a harmonic mean of 9.44.", "The remaining notes are on the crystal's structure and ground state.", "Another structure of this formula, one built by analogy with a form of Mg₂In, in space group P-62m, lies 26 meV per atom below the crystal."]}, "run_times": {"this_property": ["r²SCAN single point with band energies, 13 runs (6 atoms, 432 k-points): from 5 s (bands at 168 k-points) to 26 s (bands at 2,634 k-points) on 16 vCPUs (AMD EPYC), summing to 2.8 min.", "BoltzTraP2, band interpolation and Boltzmann transport, 3 runs (6 atoms): from 9 s (4 bands, 168 irreducible k-points) to 13 s (5 bands, 1,171 irreducible k-points) on 4 vCPUs (AMD EPYC), summing to 35 s.", "BoltzTraP2, band interpolation and Boltzmann transport, 2 runs (6 atoms, 5 bands): 68 s (3,596 irreducible k-points) and 5.3 min (10,537 irreducible k-points) on 32 vCPUs (AMD EPYC).", "Together these used 4.2 vCPU-hours."]}}